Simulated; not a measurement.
{"formula": "Ba3TiSn2O9", "space_group": "P-3m1", "property": "shifts of the vibrations at Γ with pressure", "method": {"name": "harmonic modes at Γ, from force constants by perturbation theory in r²SCAN, in cells with 2% less and more volume, with the shape and atoms relaxed", "program": "The DFT code, with our own scripts for the modes and their slopes", "known_error": "In our tests on 14 insulators without moments, half of 62 measured slopes, all under 10 cm⁻¹ per GPa, were met within 0.4, and nine in ten within 1.1."}, "notes": ["A Grüneisen parameter is −d ln ν/d ln V, and a slope is that times the frequency over the bulk modulus, both at zero pressure and 0 K.", "In our tests, two codes' Grüneisen parameters differed by up to 0.15 for lines above 170 cm⁻¹, and mostly by up to 0.4 for those from 90 to 150, and none under 90 was compared. For a line near 90 cm⁻¹ that pressure softens fast, they were −5.9 and −4.4.", "Polar modes are taken at their transverse frequencies.", "The values leave out spin–orbit coupling.", "The remaining notes are on the crystal's structure and ground state.", "In a wide-gap oxide of Ti, V, Nb, Ta, Mo or W, the gap in r²SCAN is typically 0 to 15% below the measured edge of absorption, by our tests."], "values": {"highest_mode_slope_cm-1_per_GPa": 7.8, "highest_mode_gruneisen_parameter": 1.72, "least_gruneisen_parameter_of_modes_from_50_cm-1": 0.63, "modes": [{"frequency_cm-1": 99, "symmetry": "A2u", "allowed_in": "infrared", "gruneisen_parameter": 3.0, "slope_cm-1_per_GPa": 1.8, "kinetic_energy_and_motion": "Ba 93%"}, {"frequency_cm-1": 110, "symmetry": "Eu", "allowed_in": "infrared", "gruneisen_parameter": 2.6, "slope_cm-1_per_GPa": 1.7, "kinetic_energy_and_motion": "Ba 92%"}, {"frequency_cm-1": 112, "symmetry": "Eg", "allowed_in": "Raman", "gruneisen_parameter": 2.1, "slope_cm-1_per_GPa": 1.4, "kinetic_energy_and_motion": "Ba 94%"}, {"frequency_cm-1": 113, "symmetry": "A1g", "allowed_in": "Raman", "gruneisen_parameter": 2.2, "slope_cm-1_per_GPa": 1.5, "kinetic_energy_and_motion": "Ba 92%"}, {"frequency_cm-1": 144, "symmetry": "Eu", "allowed_in": "infrared", "gruneisen_parameter": 2.4, "slope_cm-1_per_GPa": 2.1, "kinetic_energy_and_motion": "Ba 52%, Sn 27%, O 17%"}, {"frequency_cm-1": 145, "symmetry": "A2u", "allowed_in": "infrared", "gruneisen_parameter": 2.3, "slope_cm-1_per_GPa": 2.0, "kinetic_energy_and_motion": "Ba 53%, Sn 26%, O 16%"}, {"frequency_cm-1": 165, "symmetry": "A1u", "allowed_in": "neither Raman nor infrared", "gruneisen_parameter": 0.9, "slope_cm-1_per_GPa": 0.9, "kinetic_energy_and_motion": "O 100%"}, {"frequency_cm-1": 173, "symmetry": "Eu", "allowed_in": "infrared", "gruneisen_parameter": 1.78, "slope_cm-1_per_GPa": 1.9, "kinetic_energy_and_motion": "O 86%"}, {"frequency_cm-1": 179, "symmetry": "Eg", "allowed_in": "Raman", "gruneisen_parameter": 1.6, "slope_cm-1_per_GPa": 1.7, "kinetic_energy_and_motion": "O 75%, Sn 21%"}, {"frequency_cm-1": 183, "symmetry": "A2g", "allowed_in": "neither Raman nor infrared", "gruneisen_parameter": 0.63, "slope_cm-1_per_GPa": 0.7, "kinetic_energy_and_motion": "O 100%"}, {"frequency_cm-1": 231, "symmetry": "Eu", "allowed_in": "infrared", "gruneisen_parameter": 3.82, "slope_cm-1_per_GPa": 5.3, "kinetic_energy_and_motion": "O 70%, Sn 22%"}, {"frequency_cm-1": 251, "symmetry": "A1g", "allowed_in": "Raman", "gruneisen_parameter": 1.36, "slope_cm-1_per_GPa": 2.0, "kinetic_energy_and_motion": "Sn 87%"}, {"frequency_cm-1": 254, "symmetry": "A2u", "allowed_in": "infrared", "gruneisen_parameter": 1.71, "slope_cm-1_per_GPa": 2.6, "kinetic_energy_and_motion": "O 68%, Sn 32%"}, {"frequency_cm-1": 261, "symmetry": "Eu", "allowed_in": "infrared", "gruneisen_parameter": 0.84, "slope_cm-1_per_GPa": 1.3, "kinetic_energy_and_motion": "O 99%"}, {"frequency_cm-1": 262, "symmetry": "A1u", "allowed_in": "neither Raman nor infrared", "gruneisen_parameter": 0.77, "slope_cm-1_per_GPa": 1.2, "kinetic_energy_and_motion": "O 100%"}, {"frequency_cm-1": 265, "symmetry": "Eg", "allowed_in": "Raman", "gruneisen_parameter": 1.05, "slope_cm-1_per_GPa": 1.7, "kinetic_energy_and_motion": "Sn 73%, O 26%"}, {"frequency_cm-1": 302, "symmetry": "A2u", "allowed_in": "infrared", "gruneisen_parameter": 1.72, "slope_cm-1_per_GPa": 3.1, "kinetic_energy_and_motion": "Ti 59%, O 32%"}, {"frequency_cm-1": 305, "symmetry": "Eu", "allowed_in": "infrared", "gruneisen_parameter": 2.27, "slope_cm-1_per_GPa": 4.2, "kinetic_energy_and_motion": "Ti 59%, O 24%, Sn 16%"}, {"frequency_cm-1": 346, "symmetry": "Eu", "allowed_in": "infrared", "gruneisen_parameter": 1.23, "slope_cm-1_per_GPa": 2.6, "kinetic_energy_and_motion": "O 93%"}, {"frequency_cm-1": 381, "symmetry": "Eg", "allowed_in": "Raman", "gruneisen_parameter": 0.82, "slope_cm-1_per_GPa": 1.9, "kinetic_energy_and_motion": "O 99%"}, {"frequency_cm-1": 417, "symmetry": "A2u", "allowed_in": "infrared", "gruneisen_parameter": 0.82, "slope_cm-1_per_GPa": 2.1, "kinetic_energy_and_motion": "O 72%, Ti 25%"}, {"frequency_cm-1": 419, "symmetry": "A1g", "allowed_in": "Raman", "gruneisen_parameter": 0.77, "slope_cm-1_per_GPa": 2.0, "kinetic_energy_and_motion": "O 96%"}, {"frequency_cm-1": 456, "symmetry": "Eu", "allowed_in": "infrared", "gruneisen_parameter": 2.38, "slope_cm-1_per_GPa": 6.5, "kinetic_energy_and_motion": "O 94%; stretches Sn–O"}, {"frequency_cm-1": 485, "symmetry": "Eg", "allowed_in": "Raman", "gruneisen_parameter": 3.15, "slope_cm-1_per_GPa": 9.2, "kinetic_energy_and_motion": "O 99%; stretches Sn–O and Ti–O"}, {"frequency_cm-1": 551, "symmetry": "A2u", "allowed_in": "infrared", "gruneisen_parameter": 2.49, "slope_cm-1_per_GPa": 8.3, "kinetic_energy_and_motion": "O 98%; stretches Sn–O and Ti–O"}, {"frequency_cm-1": 590, "symmetry": "Eu", "allowed_in": "infrared", "gruneisen_parameter": 2.4, "slope_cm-1_per_GPa": 8.5, "kinetic_energy_and_motion": "O 96%; stretches Sn–O"}, {"frequency_cm-1": 743, "symmetry": "A1g", "allowed_in": "Raman", "gruneisen_parameter": 1.7, "slope_cm-1_per_GPa": 7.6, "kinetic_energy_and_motion": "O 98%; stretches Sn–O and Ti–O"}, {"frequency_cm-1": 749, "symmetry": "A2u", "allowed_in": "infrared", "gruneisen_parameter": 1.72, "slope_cm-1_per_GPa": 7.8, "kinetic_energy_and_motion": "O 97%; stretches Sn–O"}], "bulk_modulus_GPa": 166, "percent_change_of_axes_for_1_percent_of_volume": {"a": 0.33, "c": 0.33}}, "structure": {"cell": {"a": 5.777, "c": 7.077}, "sites": [["Ba", "1a", 0, 0, 0], ["Ba", "2d", "1/3", "2/3", 0.3347], ["Ti", "1b", 0, 0, 0.5], ["Sn", "2d", "1/3", "2/3", 0.829], ["O", "3e", 0.5, 0, 0], ["O", "6i", 0.1626, 0.8374, 0.6613]], "relaxed_in": "r²SCAN", "starting_structure": "a calculated one from the Alexandria database"}, "ground_state": {"method": "r²SCAN", "program": "dft", "energy_above_hull_meV_per_atom": 0, "magnetic_order": "none"}, "notes_on_the_results": {"notes": ["A separate calculation of its harmonic spectrum, by frozen waves, found no imaginary mode at its own wavevectors."]}, "run_times": {"this_property": ["r²SCAN relaxation in a fixed cell, 5 runs (15 atoms, 243 k-points): from 9 s (2 steps) to 12 s (4 steps) on 16 vCPUs (AMD EPYC), summing to 54 s.", "r²SCAN DFPT Γ-point phonons with their ground state, 3 runs (15 atoms, 4×4×4 k-mesh): 35 to 38 s each on 16 vCPUs (Intel Xeon), summing to 1.8 min.", "Together these used 43 vCPU-minutes."]}}